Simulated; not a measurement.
{"formula": "C5H6N4O", "space_group": "P2_1/c", "property": "effective masses", "method": {"name": "r²SCAN+rVV10 without spin–orbit coupling or phonons, as the bare bands' conductivity masses, averaged over each edge's carriers at 300 K", "program": "The DFT code and BoltzTraP2 26.3.1"}, "notes": ["A carrier's mass is the harmonic mean over directions.", "The distance to the next band is the least at one k-point, among the states within 0.1 eV of the edge.", "A density-of-states mass gives the effective density of states at 300 K, and can lie under the conductivity mass where a band isn't parabolic.", "Coordinates of k are in the reciprocal axes of the conventional cell.", "The remaining notes are on the crystal's structure and ground state.", "In a crystal of molecules, the gap in r²SCAN+rVV10 was typically 35 to 45% narrower than by G₀W₀ in our tests."], "caution": "The crystal's structure or ground state is in some doubt; see the notes after the results.", "values": {"electron_mass_mₑ": 4.6, "electron_masses_by_direction_mₑ": {"along b": 3.9, "at 9° from a": 4.3, "at 9° from the normal to the ab plane": 6.1}, "electron_density_of_states_mass_mₑ": 4.0, "effective_density_of_conduction_states_at_300_K_per_cm3": 2e+20, "conduction_bottom_at": "zone-boundary point k = (0.5, 0, 0)", "distance_to_the_next_conduction_band_eV": 0.0, "hole_mass_mₑ": 9.5, "hole_masses_by_direction_mₑ": {"along b": 4.5, "at 4° from a": 15, "at 4° from the normal to the ab plane": 37}, "hole_density_of_states_mass_mₑ": 13, "effective_density_of_valence_states_at_300_K_per_cm3": 1.1e+21, "valence_top_at": "zone-boundary point k = (0.5, 0.5, −0.5)", "distance_to_the_next_valence_band_eV": 0.0}, "structure": {"cell": {"a": 7.184, "b": 7.926, "c": 10.031, "beta": 100.6}, "sites": [["C", "4e", 0.0855, 0.1416, 0.3439], ["C", "4e", 0.1259, 0.2245, 0.9332], ["C", "4e", 0.2426, 0.2412, 0.5564], ["C", "4e", 0.2595, 0.5351, 0.9964], ["C", "4e", 0.3298, 0.7083, 0.0284], ["H", "4e", -0.0023, 0.1593, 0.2446], ["H", "4e", 0.0719, 0.0991, 0.9071], ["H", "4e", 0.2879, 0.1603, 0.1305], ["H", "4e", 0.293, 0.7236, 0.331], ["H", "4e", 0.3779, 0.5705, 0.4422], ["H", "4e", 0.4592, 0.0776, 0.7437], ["O", "4e", 0.4656, 0.5892, 0.6621], ["N", "4e", 0.1512, 0.5139, 0.8743], ["N", "4e", 0.2995, 0.6771, 0.4261], ["N", "4e", 0.3099, 0.0867, 0.5886], ["N", "4e", 0.4097, 0.7415, 0.1524]], "relaxed_in": "r²SCAN+rVV10", "starting_structure": "a measured one from the Crystallography Open Database"}, "ground_state": {"method": "r²SCAN+rVV10", "program": "dft", "energy_above_hull_meV_per_atom": 282, "magnetic_order": "none"}, "notes_on_the_results": {"notes": ["Two bands meet at the valence top, to within 5 meV.", "The remaining notes are on the crystal's structure and ground state.", "Its volume ends 5% smaller than in the measured structure from which it began. The calculation leaves out thermal and zero-point expansion.", "Learned potentials relaxed some other structures of this formula and put them higher, and DFT didn't calculate them, so one may still be lower."], "on_the_method": {"known_error": "We have no test on crystals of molecules or on bands as narrow as its electrons' and holes', whose masses depend strongly on the functional, and whose real carriers often hop as small polarons."}}, "run_times": {"this_property": ["r²SCAN+rVV10 single point with band energies, 6 runs (64 atoms, 24 k-points): from 11 s (bands at 1 k-point) to 48 s (bands at 320 k-points) on 16 vCPUs, summing to 2.9 min.", "BoltzTraP2, band interpolation and Boltzmann transport (64 atoms, 10 bands, 359 irreducible k-points): 5 s on 4 vCPUs (AMD EPYC).", "Together these used 47 vCPU-minutes."]}}